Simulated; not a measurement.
{"step": "CoCp(CO)2* → Co(cyclo[CCHCHCHCH])(CO)2* + H*", "covered_by": "Si*, 22 in the cell, or 14.1 a nm²", "abbreviations": {"Cp": "cyclopentadienyl, C5H5"}, "face": "CoSi(100)", "about": "Part of a network of reactions for the thermal atomic layer deposition of CoSi on itself. The slab was cut from the crystal at rev-vdW-DF2's lattice (a = 4.419 Å), and is 7.5 Å thick, with its lowest 50% of atoms held and Co and Si outermost. In rev-vdW-DF2 it had the lowest surface energy, by only 1 to 3%, of 29 endings of 6 low-index faces that aren't polar, each in its smallest cell, at chemical potentials midway between those of the film's equilibria with its two neighbouring solids. In rev-vdW-DF2's tests of this slab with Cl, CO and an adatom, a finer k-mesh than the energies' moved an energy of adsorption by up to 0.008 eV (0.5%), a wider cell (where the site was the same) by 0.005 eV (0.3%), and more held layers by 0.01 eV (0.7%), where the percentages are of those energies' mean size. The clean slab has no moment in rev-vdW-DF2, but r²SCAN+rVV10 has a magnetic state that is 20 meV an atom lower, which isn't used.", "method": "Plane-wave PAW DFT in our DFT code. rev-vdW-DF2 made the structures and vibrations, from starts that learned potentials proposed, and r²SCAN+rVV10, optB88-vdW and RPBE are single points on those structures. optB88-vdW is close kin to rev-vdW-DF2, so their agreement shows little. RPBE has no dispersion, so it binds large fragments too weakly, to the slab and to each other. A star marks what is adsorbed. Energies are electronic, with no zero-point energy unless they say so. PET-MAD ran with D3 dispersion. The slab is Co64Si64, with its lowest 64 atoms held, in a cell of 1.56 nm² by 30 Å, with a dipole correction. Its k-mesh is 2×2 shifted for structures and 2×2 shifted for energies, which are extrapolated from a Gaussian smearing of 0.2 eV. Each energy had a search for lower electronic states. rev-vdW-DF2's also tested for a magnet, and the other methods have spin only where it found one. In a bond or a structure the slab's atoms are marked (s) and the layer's (l), and z is from the slab's highest atom under the layer alone. Atoms count as bonded within 1.22 times the sum of their covalent radii plus 0.1 Å, and hollows of different stacking aren't told apart. Wavenumbers are with the slab held still, so by the reduced mass the stretch of a bond to one of its atoms is too low, by up to about half where that atom is much the lighter. The layer is held still too, so the stretch of a heavy atom's bond to one of its light atoms can be several times too low. The layer serves as the surface. Its atoms stay near their places in the lowest arrangement found in which all touch the slab, and none of the slab's moves by over about 1.8 Å. Each energy is taken against that layer alone. Whatever the equation names is added to the whole layer. Whether such a layer would form, or last at a process's temperature, isn't tested here. Each reactant and product is at its lowest found, in a cell of its own with the whole layer.", "the_layer_alone_in_rev-vdW-DF2": {"copies_by_their_bonds": {"Si to 1 Co and 1 Si": 10, "Si to 2 Co and 2 Si": 4, "Si to 2 Co and 3 Si": 2, "Si to 1 Co": 2, "Si to 2 Co and 1 Si": 2, "Si to 1 Si": 2}, "contacts_of_bonding_length_between_copies": {"Si–Si": 30}}, "search": "The learned potential PET-MAD began 18 scans and 40 guesses with the bonds half made, and refined the lowest. DFT tried 1 of its lowest paths, and a lower one may exist. Moves between sites are taken to be faster than the step.", "known_errors": ["Against 15 barriers of small molecules on Ru, Rh, Ir and NiAl, derived from measurements (three are those of functionals that match molecular beams, one of them RPBE), the mean absolute error was 0.41 eV (46% of the mean size) in rev-vdW-DF2, 0.50 (55%) in r²SCAN+rVV10, 0.35 (39%) in optB88-vdW and 0.16 (18%) in RPBE. On average rev-vdW-DF2 put the 7 from the gas 0.56 eV (77%) too low, the 5 splittings on the surface 0.29 eV (31%) too low and the 3 recombinations 0.28 eV (22%) too high. In rev-vdW-DF2, 29 differences between them of over 0.2 eV (0.87 on average) were 58% off, and 86% had the right sign. So rev-vdW-DF2 missed our pass mark (0.2 eV and 25%, with differences under 50% off and 85% right in sign). RPBE met it. Trends between faces are barely tested. No measured case had a halogen, a precursor or a large ligand, or was on Mo or a silicide.", "In all 26 whole reactions that were checked against tabulated enthalpies (of metal halides, carbonyls and RuO₄), all four methods put the way from the gaseous precursor to the film too far uphill, by a mean 1.6 to 1.9 eV a molecule (47% to 57% of the mean size). Their spread doesn't show this error, and how it's shared among the steps is unknown.", "That check is of clean faces. Among spectators only two values were checked, water's binding among O on Ru and CO's barrier to burning among O on Rh (with 0.44 of a layer, against the measured 0.5), and the mean absolute error was 0.18 eV (20% of the mean size) in rev-vdW-DF2, 0.33 (37%) in r²SCAN+rVV10, 0.18 (21%) in optB88-vdW and 0.27 (30%) in RPBE. These are too few for a pass.", "A lower arrangement may exist. A fragment that is no step's reactant has seldom had such a start.", "Of 161 random states and tops on covered faces, a search twice as long from another seed found one lower by over 0.1 eV for 29 (18%), by 1.12 eV at most, and only a higher one for 25. It found one for 1 of the 2 that had none.", "In 14 random cases with no spin in the narrower cells, VASP's r²SCAN+rVV10 gave the saddles' heights over their two ends within 0.008 eV of this program's on average (1.0% of their mean size), and 0.04 eV at worst."], "outcome": "The top is a saddle that was converged on DFT's forces, with a negative curvature along its mode. DFT relaxations from its two sides gave the structures before and after it. Those could stop at 0.05 eV/Å, so either may be a shelf and no true minimum.", "top_above_the_reactants_eV": {"covered": {"rev-vdW-DF2": 1.39, "r²SCAN+rVV10": 1.46, "optB88-vdW": 1.42, "RPBE": 0.95, "range": "0.51 eV, 39% of their mean size (0.07 eV without RPBE)"}, "clean": {"rev-vdW-DF2": 0.12, "r²SCAN+rVV10": 0.07, "optB88-vdW": 0.24, "RPBE": 0.34}}, "top_above_the_free_molecule_eV": {"covered": {"rev-vdW-DF2": 0.12, "r²SCAN+rVV10": 0.07, "optB88-vdW": 0.02, "RPBE": 1.34, "range": "1.32 eV, 341% of their mean size (0.10 eV without RPBE)", "signs": "too near zero to tell"}, "clean": {"rev-vdW-DF2": -2.1, "r²SCAN+rVV10": -2.43, "optB88-vdW": -2.03, "RPBE": -0.45}}, "rise_of_the_top_from_the_clean_face_eV": {"rev-vdW-DF2": 2.23, "r²SCAN+rVV10": 2.5, "optB88-vdW": 2.04, "RPBE": 1.79, "range": "0.71 eV, 33% of their mean size (0.46 eV without RPBE)", "signs": "agree"}, "rates": {"about": "By transition-state theory, at kT/h over the highest in free energy of the top and the two sides, with no tunnelling, diffusion or count of equivalent paths. Where two fragments meet, a constant is per site, and is to be multiplied by both coverages. The adsorbate's atoms vibrate harmonically on a rigid slab, with imaginary modes and those under 50 cm⁻¹ raised to that, which understates the entropy of what is loosely bound. They leave out the layer's own vibrations and the entropy of its arrangements. The products apart have no energy here, so no rise to them is counted.", "°C": [200, 300, 400], "forward": {"rev-vdW-DF2_zero_point_change_to_the_top_eV": -0.16, "rev-vdW-DF2_prefactor_over_the_top_at_300_°C_per_s": "7.7e+13", "log10_rate_constant_per_s": {"rev-vdW-DF2": [0.7, 3.1, 4.8], "r²SCAN+rVV10": [0.0, 2.5, 4.3], "optB88-vdW": [0.4, 2.8, 4.5], "RPBE": [5.4, 7.0, 8.1], "range": [5.4, 4.5, 3.8], "range_without_RPBE": [0.7, 0.6, 0.5]}}, "from_the_gas": {"about": "Of an ideal gas that is trapped at every collision, and then either leaves or takes this step, on 15 sites a nm².", "collisions_per_site_and_s_at_10_Pa": [6000.0, 5500.0, 5000.0], "log10_chance_per_collision": {"rev-vdW-DF2": [-5.4, -5.3, -5.1], "r²SCAN+rVV10": [-4.9, -4.8, -4.8], "optB88-vdW": [-4.3, -4.3, -4.3], "RPBE": [-18.4, -16.0, -14.3], "range": [14.1, 11.7, 10.0], "range_without_RPBE": [1.1, 1.0, 0.8]}}}, "in_rev-vdW-DF2": {"apart": {"CoCp(CO)2*": "Co to 2 Si; C to 2 Si; O to 1 Si", "H*": "H to 1 Si"}, "along_the_path": {"before": {"eV_against_the_top_on_the_structures_mesh": -0.64, "parting_C6–H7_Å": 1.12, "bonded": "Co to 1 Si; C to 1 Si"}, "top": {"eV_against_the_top_on_the_structures_mesh": 0.0, "parting_C6–H7_Å": 1.46, "bonded": "Co to 1 Si; C to 1 Si; H to 1 Si"}, "after": {"eV_against_the_top_on_the_structures_mesh": -0.55, "parting_C6–H7_Å": 2.4, "bonded": "C to 1 Si; H to 1 Si"}}, "at_the_top": {"bonds_to_the_slab_Å": {"Co1–Si(l)": [2.67], "C6–Si(l)": [1.92], "H7–Si(l)": [1.73]}, "own_bonds_Å": {"Co1–C2": 2.09, "Co1–C4": 2.11, "C2–C4": 1.44, "Co1–C6": 2.34, "C4–C6": 1.46, "Co1–C8": 2.07, "C6–C8": 1.47, "Co1–C10": 2.09, "C2–C10": 1.41, "C8–C10": 1.44, "Co1–C12": 1.75, "C12–O13": 1.15, "Co1–C14": 1.75, "C14–O15": 1.16}, "bader_charge_e": -0.81, "bader_charges_e": {"Co1": 0.59, "C2": -0.09, "C4": -0.13, "C6": -0.6, "C8": -0.13, "C10": -0.08, "C12": 0.93, "O13": -1.11, "C14": 0.92, "O15": -1.12}, "work_function_eV": {"the_layer_alone": 4.49, "with_it": 3.96}, "wavenumbers_cm-1": "856i 31 54 56 61 76 94 129 133 202 246 332 360 387 398 457 496 521 547 562 599 675 804 813 836 839 858 885 903 998 1020 1043 1094 1137 1167 1251 1334 1345 1409 1978 2010 3109 3117 3137 3152", "structure_Å": "Co1 0.00 0.00 4.72; C2 1.77 -0.02 5.84; H3 1.89 0.52 6.77; C4 2.05 0.49 4.52; H5 2.42 1.49 4.30; C6 1.93 -0.58 3.53; H7 3.20 -1.14 3.05; C8 1.22 -1.62 4.28; H9 0.86 -2.55 3.86; C10 1.27 -1.33 5.70; H11 0.94 -1.99 6.49; C12 -0.62 1.58 5.14; O13 -1.00 2.63 5.43; C14 -1.54 -0.82 4.86; O15 -2.54 -1.38 4.99; Si(l) -0.80 0.42 2.21; Si(l) 1.48 -0.06 1.74; Si(l) 3.99 -1.19 1.52"}}, "notes": ["The two faces' tops are bound in unlike ways, so their difference includes a change of path.", "In RPBE the reactant lies above the free molecule at this structure, so barriers and rates from that state mean little there."], "notes_on_the_results": {"doubts": ["CoCp(CO)2* moves an atom of the slab or the layer by 1.59 Å, so it doesn't simply lie on the face as that was cut.", "The top moves an atom of the slab or the layer by 0.79 Å, so it doesn't simply lie on the face as that was cut."]}, "run_times": ["a search for a fragment's layers with the learned potential PET-MAD (160 atoms): 7,965 s on 16 vCPUs (AMD EPYC).", "anneals by molecular dynamics, and relaxations with a learned potential, and not DFT (150 atoms): 121 s on one shared H100.", "relaxations with a learned potential, and not DFT (150 atoms): 2 s on one shared H100.", "rev-vdW-DF2 relaxation of a slab in our DFT code, 5 runs (150 atoms): 144 to 285 s each on 16 vCPUs (AMD EPYC, Intel Xeon).", "rev-vdW-DF2 single point on a slab in our DFT code, with a search for lower electronic states, 4 runs (150 to 165 atoms): 52 to 1,253 s each on 16 vCPUs (AMD EPYC, Intel Xeon).", "a search for a fragment's poses with the learned potential PET-MAD (165 atoms): 2,559 s on 16 vCPUs (Intel Xeon).", "a search for a step's saddles with the learned potential PET-MAD (165 atoms): 1,179 s on 16 vCPUs (AMD EPYC).", "rev-vdW-DF2 search for a saddle and its ends in our DFT code, with the learned potential PET-MAD choosing the steps (165 atoms): 4,725 s on 16 vCPUs (Intel Xeon).", "r²SCAN+rVV10 single point on a slab in our DFT code, with a search for lower electronic states, 2 runs (150 to 165 atoms): 419 to 496 s each on 16 vCPUs (Intel Xeon).", "optB88-vdW single point on a slab in our DFT code, with a search for lower electronic states, 2 runs (150 to 165 atoms): 60 to 201 s each on 16 vCPUs (AMD EPYC, Intel Xeon).", "RPBE single point on a slab in our DFT code, with a search for lower electronic states, 2 runs (150 to 165 atoms): 64 to 80 s each on 16 vCPUs (AMD EPYC, Intel Xeon).", "rev-vdW-DF2 force constants of an adsorbate by finite differences in our DFT code, 3 runs (165 atoms): 1,183 to 1,489 s each on 16 vCPUs (Intel Xeon)."]}